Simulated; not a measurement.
{"formula": "V3CrIr4", "space_group": "Cmmm", "property": "Bader charges", "method": {"name": "r²SCAN, with Bader's analysis of the density", "program": "our DFT code", "known_error": "In our tests on over 100 crystals, our DFT code's and VASP's mean charges of an element differed by 0.01 e in the median, and by about 0.3 e at most, in perchlorates, where our DFT code's match a calculation with all the electrons."}, "notes": ["Sites are numbered by element in the order of the structure's list, and are given only where an element's atoms differ by 0.05 e or more.", "A Bader charge is not an oxidation state: in a salt it's usually smaller, and in an alloy it also counts how the atoms share the space.", "Our own script averages the atoms' charges, and gives any maximum of the density on a bond between two like atoms of a non-metal or metalloid to those atoms.", "Electrons between the atoms, as in an electride, count as an atom's unless the density has a maximum there.", "The values leave out spin–orbit coupling.", "The remaining notes are on the crystal's structure and ground state.", "r²SCAN puts the magnetic metals Cr, Fe and Co too low in energy beside many of their compounds, so one that has been made can seem unstable, most of all where that element is among its competing phases.", "r²SCAN can give a metal moments that are too large, or that the real one lacks, and can choose the wrong order."], "values": {"mean_charges_e": {"V": 1.25, "Cr": 0.83, "Ir": -1.14}, "charges_of_unlike_sites_e": {"V1": 1.29, "V2": 1.23}, "mean_basin_volumes_Å3": {"V": 8.9, "Cr": 9.8, "Ir": 18.2}}, "structure": {"cell": {"a": 7.184, "b": 7.777, "c": 3.918}, "sites": [["V", "2a", 0, 0, 0], ["V", "4j", 0, 0.2755, 0.5], ["Cr", "2b", 0.5, 0, 0], ["Ir", "4e", 0.25, 0.25, 0], ["Ir", "4h", 0.2309, 0, 0.5]], "relaxed_in": "r²SCAN", "starting_structure": "a calculated one, made by putting other elements into a structure from the Materials Project or the Crystallography Open Database and relaxing it with the learned potential PET-OMat"}, "ground_state": {"method": "r²SCAN", "program": "our DFT code", "energy_above_hull_meV_per_atom": 24, "magnetic_order": "ferrimagnetic"}, "run_times": {"this_property": ["Our DFT code, r²SCAN single point with Bader charges (8 atoms, 784 k-points, spin-polarised): 40 s on 16 vCPUs (AMD EPYC)."]}}